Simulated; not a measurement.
{"formula": "Ca3PtIn3Sn2", "space_group": "P-62m", "property": "Bader charges", "method": {"name": "r²SCAN, with Bader's analysis of the density", "program": "our DFT code", "known_error": "In our tests on over 100 crystals, our DFT code's and VASP's mean charges of an element differed by 0.01 e in the median, and by about 0.3 e at most, in perchlorates, where our DFT code's match a calculation with all the electrons."}, "notes": ["A Bader charge is not an oxidation state: in a salt it's usually smaller, and in an alloy it also counts how the atoms share the space.", "Our own script averages the atoms' charges, and gives any maximum of the density on a bond between two like atoms of a non-metal or metalloid to those atoms.", "Electrons between the atoms, as in an electride, count as an atom's unless the density has a maximum there.", "The values leave out spin–orbit coupling."], "structure": {"cell": {"a": 7.605, "c": 4.522}, "sites": [["Ca", "3f", 0.4023, 0, 0], ["Pt", "1a", 0, 0, 0], ["In", "3g", 0.7653, 0, 0.5], ["Sn", "2d", "1/3", "2/3", 0.5]], "relaxed_in": "r²SCAN", "starting_structure": "a calculated one from the Alexandria database"}, "values": {"mean_charges_e": {"Ca": 1.37, "Pt": -1.59, "In": 0.05, "Sn": -1.33}, "mean_basin_volumes_Å3": {"Ca": 14.7, "Pt": 29.9, "In": 25.4, "Sn": 38.1}}, "ground_state": {"method": "r²SCAN", "program": "our DFT code", "energy_above_hull_meV_per_atom": 0, "magnetic_order": "none"}, "run_times": {"this_property": ["Our DFT code, r²SCAN single point with Bader charges (9 atoms, 539 k-points): 29 s on 4 vCPUs (AMD EPYC)."]}}